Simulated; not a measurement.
{"material": "Re on GaSb(110)", "family": "semiconductors under one contact", "design": {"semiconductor": "GaSb", "face": "(110)", "contact": "Re"}, "name": "Re on GaSb(110)", "semiconductor": "GaSb", "semiconductor_face": "(110)", "contact": "Re", "contact_structure": "hcp", "contact_space_group": "P6_3/mmc", "spin": "none, so any magnetic order is left out", "terminating_element": null, "segregated_element": null, "method": "Periodic cells of alternating semiconductor and contact, each with two interfaces and its own orientation of the contact, which takes the strain. The learned potential PET-MAD chose each cell's endings and arrangement. Our DFT code then relaxed all but the semiconductor's middle in r²SCAN (PAW, 480 eV). A barrier joins r²SCAN's Fermi level to the bulk's HSE06 band edges through the electrostatic potential in that middle, with spin–orbit coupling in the valence edge. It and the interface energy are means of the cell's two interfaces. The interface energy is against the bulk semiconductor and the strained contact, whose strain energy is the learned potential's, at the chemical potentials given, which are in the middle of any range that is left free, and against the pure element for any added atoms. That with no reservoir has each cell at the potentials that favour it least, of those that the two crystals allow. A relaxation has settled once its forces are under 0.12 eV/Å and the next step promises under 0.03 eV, or once they are under 0.35 eV/Å and two steps have gained under 0.03 eV.", "check_against_measurements": {"summary": "The calculated electron barriers were compared with 84 published values, for cleanly laid metals and a few silicides on 16 semiconductors, and their difference between two semiconductors under one contact was 0.42 eV off (root mean square), or 0.38 eV without two partly finished cases. Diamond, SiC, GaN and ZnO were then set aside, as their barriers had been 0.6 to 1.2 eV off in separate checks of changing the contact, and on the other eleven it was 0.30 eV off, against 0.58 eV for predicting none, with barriers that were 0.16 eV too low on average, and nearly 0.4 eV on ZnS, ZnTe and CdTe. The difference between two contacts on one III–V crystal was worse than predicting none, and so was that between two nitrides or other such compounds on Si or Ge. On Ge, counting a later comparison, six of the seven contacts that were calculated under 0.35 eV measure 0.49 to 0.60. The ordered alloys, InAs, GaSb, AlSb, AlP, BP, BAs, BeTe, CdSe, the polar faces of CdS, compound contacts on any of these but Si and Ge, hole barriers, interface energies and the effect of changing the face are unchecked.", "properties": {"electron barrier": {"bar": "missed, with an error in a change of 0.42 eV, against a bar of 0.40 and 1.50 for predicting no change, once two partly finished cases are counted", "least_change_taken_as_resolved": "0.45 eV"}}, "failed": {"a barrier's change between two contacts on one III–V crystal": "an error in a change of 0.22 eV, against a bar of 0.40 and 0.17 for predicting no change", "a barrier's change between two nitrides or other such compounds on Si or Ge": "an error in a change of 0.36 eV, against a bar of 0.40 and 0.26 for predicting no change"}}, "notes": ["every interface is clean and at 0 K; the search lets the outer 3 to 4 Å of each crystal mix, which for a reactive metal can take up most or all of the contact, as that may be only 11 Å thick", "the search is short and can miss the lowest arrangement, and the barriers have no image lowering or band bending", "the k-mesh is shifted to leave out the zone's centre, so states at a band's very edge aren't sampled; a negative barrier means that the Fermi level lies in the band, and its size is rough", "VASP supplied the band edges' small steps from the k-mesh to the true extrema, and the spin–orbit shift"], "electron_barrier_eV": 0.28, "hole_barrier_eV": 0.26, "hse06_band_gap_eV": 0.54, "interface_energy_J_per_m2": 1.41, "interface_energy_with_no_reservoir_J_per_m2": 1.45, "values_are": "means over the cells", "cells_without_a_result": 0, "barrier_standard_error_eV": 0.08, "barrier_standard_error_is": "from the 0.14 eV by which such a contact's cells usually scatter", "chemical_potentials_against_the_elements_eV": {"Ga": -0.23, "Sb": -0.23, "Re": 0.0}, "cells": [{"contact_face": "(0001)", "contact_strains_percent": [3.2, -2.3], "area_angstrom2": 106.4, "formula": "Ga55Re112Sb53", "electron_barrier_eV": 0.3, "hole_barrier_eV": 0.24, "interface_energy_J_per_m2": 1.37, "k_mesh": [4, 2, 1], "largest_force_eV_per_angstrom": 0.108, "relaxation_settled": true, "thickest_mixed_layer_angstrom": 0.0, "contact_atoms": 112, "contact_atoms_over_3.6_angstrom_from_the_semiconductors": 80, "structure_from_the_learned_potential": {"lattice_angstrom": [[4.336, 6.132, 0.0], [-13.008, 6.132, 0.0], [-3.854, 5.707, 44.14]], "species": ["Re", "Re", "Re", "Re", "Re", "Re", "Re", "Re", "Re", "Re", "Re", "Re", "Re", "Re", "Re", "Re", "Re", "Re", "Re", "Re", "Re", "Re", "Re", "Re", "Re", "Re", "Re", "Re", "Re", "Re", "Re", "Re", "Ga", "Ga", "Ga", "Ga", "Ga", "Sb", "Sb", "Sb", "Sb", "Sb", "Ga", "Sb", "Ga", "Sb", "Sb", "Ga", "Sb", "Ga", "Ga", "Sb", "Sb", "Sb", "Sb", "Ga", "Ga", "Ga", "Sb", "Sb", "Ga", "Ga", "Ga", "Sb", "Ga", "Sb", "Sb", "Sb", "Sb", "Sb", "Ga", "Ga", "Ga", "Ga", "Sb", "Sb", "Sb", "Sb", "Ga", "Ga", "Ga", "Ga", "Sb", "Sb", "Sb", "Sb", "Ga", "Ga", "Ga", "Ga", "Sb", "Sb", "Sb", "Sb", "Ga", "Ga", "Ga", "Ga", "Sb", "Sb", "Sb", "Sb", "Ga", "Ga", "Ga", "Ga", "Sb", "Sb", "Sb", "Sb", "Ga", "Ga", "Ga", "Ga", "Sb", "Ga", "Ga", "Ga", "Ga", "Sb", "Sb", "Sb", "Ga", "Sb", "Sb", "Ga", "Sb", "Sb", "Ga", "Ga", "Sb", "Sb", "Sb", "Sb", "Ga", "Ga", "Ga", "Ga", "Ga", "Ga", "Re", "Re", "Re", "Re", "Re", "Re", "Re", "Re", "Re", "Re", "Re", "Re", "Re", "Re", "Re", "Re", "Re", "Re", "Re", "Re", "Re", "Re", "Re", "Re", "Re", "Re", "Re", "Re", "Re", "Re", "Re", "Re", "Re", "Re", "Re", "Re", "Re", "Re", "Re", "Re", "Re", "Re", "Re", "Re", "Re", "Re", "Re", "Re", "Re", "Re", "Re", "Re", "Re", "Re", "Re", "Re", "Re", "Re", "Re", "Re", "Re", "Re", "Re", "Re", "Re", "Re", "Re", "Re", "Re", "Re", "Re", "Re", "Re", "Re", "Re", "Re", "Re", "Re", "Re", "Re"], "cartesian_positions_angstrom": [[-2.653, 7.163, -18.735], [1.95, 6.01, -18.712], [0.029, 7.93, -18.723], [-9.974, 7.548, -18.696], [-7.281, 8.316, -18.692], [-4.568, 9.079, -18.695], [0.33, 0.654, -18.684], [-6.454, 11.006, -18.683], [1.143, 3.335, -18.68], [-1.567, 2.58, -18.687], [-5.377, 6.396, -18.675], [-6.164, 3.743, -18.682], [-0.782, 5.243, -18.678], [-9.17, 10.252, -18.662], [-3.476, 4.468, -18.659], [-8.079, 5.641, -18.634], [-2.771, 1.43, -16.641], [-2.978, 8.693, -16.621], [-3.804, 6.047, -16.598], [-5.729, 7.953, -16.56], [-0.001, 2.202, -16.562], [0.816, 4.909, -16.566], [-7.614, 9.902, -16.555], [-9.245, 4.506, -16.534], [-10.317, 9.116, -16.526], [-6.474, 5.282, -16.502], [3.48, 5.682, -16.491], [-11.118, 6.414, -16.497], [-1.096, 6.797, -16.499], [-8.438, 7.226, -16.474], [-1.94, 4.096, -16.477], [-4.619, 3.337, -16.484], [-1.451, 2.231, -14.47], [-11.482, 7.963, -14.43], [-1.533, 8.319, -14.43], [-7.349, 8.558, -14.392], [-7.735, 11.301, -14.374], [-4.418, 8.844, -14.34], [-8.144, 5.64, -14.292], [-0.725, 5.234, -14.292], [-4.738, 4.945, -14.272], [2.346, 4.586, -14.239], [-8.572, 11.99, -12.056], [-2.045, 1.417, -12.016], [-4.397, 6.254, -11.898], [-2.134, 7.714, -11.875], [-6.592, 7.818, -11.848], [0.002, 6.184, -11.841], [-10.94, 7.623, -11.834], [-8.701, 6.271, -11.715], [-2.14, 3.038, -9.863], [-4.296, 4.622, -9.804], [0.011, 4.578, -9.761], [-8.7, 10.724, -9.742], [-8.669, 4.581, -9.716], [-6.469, 3.127, -9.729], [2.17, 3.075, -9.728], [-6.533, 9.265, -9.658], [-2.178, 1.558, -7.63], [-2.154, 7.672, -7.599], [-4.308, 6.121, -7.593], [0.007, 6.133, -7.588], [4.313, 6.149, -7.583], [-10.848, 7.656, -7.583], [-8.67, 6.142, -7.568], [-6.488, 7.646, -7.575], [-8.672, 4.599, -5.42], [-4.336, 4.599, -5.42], [-8.672, 10.731, -5.42], [0.0, 4.599, -5.42], [-6.504, 9.198, -5.42], [-6.504, 3.066, -5.42], [-10.84, 9.198, -5.42], [-2.168, 3.066, -5.42], [-6.504, 7.665, -3.252], [-2.168, 7.665, -3.252], [-10.84, 7.665, -3.252], [-2.168, 1.533, -3.252], [-8.672, 6.132, -3.252], [-4.336, 6.132, -3.252], [0.0, 0.0, -3.252], [0.0, 6.132, -3.252], [-8.672, 4.599, -1.084], [-4.336, 4.599, -1.084], [-8.672, 10.731, -1.084], [0.0, 4.599, -1.084], [-6.504, 9.198, -1.084], [-6.504, 3.066, -1.084], [-10.84, 9.198, -1.084], [-2.168, 3.066, -1.084], [-6.504, 7.665, 1.084], [-2.168, 7.665, 1.084], [-10.84, 7.665, 1.084], [-2.168, 1.533, 1.084], [-8.672, 6.132, 1.084], [-4.336, 6.132, 1.084], [-13.008, 6.132, 1.084], [0.0, 6.132, 1.084], [-8.672, 4.599, 3.252], [-4.336, 4.599, 3.252], [-8.672, 10.731, 3.252], [0.0, 4.599, 3.252], [-6.504, 9.198, 3.252], [-6.504, 3.066, 3.252], [2.168, 3.066, 3.252], [-2.168, 3.066, 3.252], [-6.504, 7.665, 5.42], [-2.168, 7.665, 5.42], [-10.84, 7.665, 5.42], [-2.168, 1.533, 5.42], [-8.672, 6.132, 5.42], [-4.336, 6.132, 5.42], [-13.008, 6.132, 5.42], [0.0, 6.132, 5.42], [-8.667, 4.512, 7.508], [-6.457, 3.114, 7.544], [-2.203, 3.106, 7.576], [-6.54, 9.195, 7.562], [2.149, 3.098, 7.585], [-8.678, 10.726, 7.591], [-0.039, 4.599, 7.63], [-4.334, 4.675, 7.653], [-8.642, 6.013, 9.626], [-2.227, 1.456, 9.652], [-10.725, 7.584, 9.692], [0.001, 0.038, 9.71], [-2.076, 7.826, 9.754], [-6.566, 7.663, 9.735], [-4.22, 6.28, 9.813], [-0.049, 6.078, 9.825], [-3.161, 4.652, 12.047], [-8.949, 4.783, 12.046], [0.296, 2.718, 12.147], [-8.981, 11.19, 12.173], [-6.886, 8.796, 12.147], [-0.17, 5.582, 12.217], [-9.924, 7.921, 12.23], [-2.695, 1.792, 12.246], [-2.604, 8.606, 12.272], [-4.899, 6.879, 12.332], [-8.499, 9.11, 14.154], [-2.01, 5.99, 14.245], [-7.356, 4.456, 14.258], [-0.902, 1.4, 14.263], [-9.302, 6.38, 14.289], [0.707, 6.782, 14.346], [-6.592, 7.142, 14.34], [-4.688, 5.202, 14.361], [-5.769, 9.837, 14.35], [-11.218, 8.314, 14.404], [2.577, 4.862, 14.442], [-1.123, 8.676, 14.432], [-2.786, 3.325, 14.448], [-0.08, 4.126, 14.446], [-7.639, 11.777, 14.442], [-3.858, 7.934, 14.442], [-8.153, 7.529, 16.436], [-8.943, 4.839, 16.444], [-7.341, 10.173, 16.457], [-10.016, 9.434, 16.49], [3.781, 5.989, 16.494], [-3.53, 6.356, 16.497], [-6.266, 5.596, 16.497], [-5.452, 8.271, 16.498], [-1.65, 4.475, 16.529], [0.236, 2.509, 16.518], [-2.721, 9.064, 16.518], [-0.838, 7.116, 16.534], [-2.442, 1.749, 16.538], [-4.35, 3.693, 16.535], [-10.832, 6.751, 16.542], [1.058, 5.217, 16.573], [-9.293, 6.377, 18.748], [-5.783, 9.833, 18.734], [-6.613, 7.141, 18.735], [-11.204, 8.3, 18.756], [-7.683, 11.732, 18.727], [-8.491, 9.05, 18.773], [-0.906, 1.385, 18.801], [2.623, 4.836, 18.749], [-2.802, 3.308, 18.759], [0.715, 6.767, 18.788], [-0.105, 4.067, 18.77], [-4.709, 5.236, 18.766], [-1.182, 8.673, 18.76], [-1.997, 5.995, 18.793], [-7.418, 4.463, 18.762], [-3.895, 7.906, 18.747], [-8.143, 7.509, 20.98], [-8.962, 4.821, 20.97], [-5.439, 8.276, 20.963], [-10.042, 9.427, 20.978], [-10.859, 6.741, 20.962], [-7.327, 10.197, 20.961], [0.259, 2.529, 20.995], [3.782, 5.969, 20.987], [-1.643, 4.441, 20.997], [-2.456, 1.764, 20.998], [1.071, 5.207, 20.972], [-3.543, 6.364, 20.985], [-4.352, 3.678, 20.974], [-0.829, 7.13, 20.997], [-6.254, 5.595, 20.98], [-2.727, 9.043, 20.974], [-9.305, 6.366, 23.172], [-5.79, 9.822, 23.185], [-6.596, 7.141, 23.205], [-11.196, 8.293, 23.198], [-7.685, 11.731, 23.205], [-8.494, 9.064, 23.179], [-0.908, 1.386, 23.189], [2.607, 4.841, 23.205], [-2.807, 3.31, 23.213], [0.718, 6.748, 23.206], [-0.089, 4.081, 23.209], [-4.695, 5.222, 23.186], [-1.175, 8.679, 23.201], [-1.991, 5.993, 23.199], [-7.418, 4.454, 23.203], [-3.889, 7.908, 23.196]]}, "structure_relaxed_in_r2scan": {"lattice_angstrom": [[4.336, 6.132, 0.0], [-13.008, 6.132, 0.0], [-3.877, 5.728, 44.14]], "species": ["Re", "Re", "Re", "Re", "Re", "Re", "Re", "Re", "Re", "Re", "Re", "Re", "Re", "Re", "Re", "Re", "Re", "Re", "Re", "Re", "Re", "Re", "Re", "Re", "Re", "Re", "Re", "Re", "Re", "Re", "Re", "Re", "Ga", "Ga", "Ga", "Ga", "Ga", "Sb", "Sb", "Sb", "Sb", "Sb", "Ga", "Sb", "Ga", "Sb", "Sb", "Ga", "Sb", "Ga", "Ga", "Sb", "Sb", "Sb", "Sb", "Ga", "Ga", "Ga", "Sb", "Sb", "Ga", "Ga", "Ga", "Sb", "Ga", "Sb", "Sb", "Sb", "Sb", "Sb", "Ga", "Ga", "Ga", "Ga", "Sb", "Sb", "Sb", "Sb", "Ga", "Ga", "Ga", "Ga", "Sb", "Sb", "Sb", "Sb", "Ga", "Ga", "Ga", "Ga", "Sb", "Sb", "Sb", "Sb", "Ga", "Ga", "Ga", "Ga", "Sb", "Sb", "Sb", "Sb", "Ga", "Ga", "Ga", "Ga", "Sb", "Sb", "Sb", "Sb", "Ga", "Ga", "Ga", "Ga", "Sb", "Ga", "Ga", "Ga", "Ga", "Sb", "Sb", "Sb", "Ga", "Sb", "Sb", "Ga", "Sb", "Sb", "Ga", "Ga", "Sb", "Sb", "Sb", "Sb", "Ga", "Ga", "Ga", "Ga", "Ga", "Ga", "Re", "Re", "Re", "Re", "Re", "Re", "Re", "Re", "Re", "Re", "Re", "Re", "Re", "Re", "Re", "Re", "Re", "Re", "Re", "Re", "Re", "Re", "Re", "Re", "Re", "Re", "Re", "Re", "Re", "Re", "Re", "Re", "Re", "Re", "Re", "Re", "Re", "Re", "Re", "Re", "Re", "Re", "Re", "Re", "Re", "Re", "Re", "Re", "Re", "Re", "Re", "Re", "Re", "Re", "Re", "Re", "Re", "Re", "Re", "Re", "Re", "Re", "Re", "Re", "Re", "Re", "Re", "Re", "Re", "Re", "Re", "Re", "Re", "Re", "Re", "Re", "Re", "Re", "Re", "Re"], "cartesian_positions_angstrom": [[-2.64, 7.17, -18.706], [1.945, 5.992, -18.68], [0.031, 7.922, -18.68], [-9.988, 7.527, -18.71], [-7.278, 8.294, -18.706], [-4.567, 9.063, -18.692], [0.33, 0.644, -18.674], [-6.47, 10.981, -18.701], [1.146, 3.326, -18.715], [-1.593, 2.55, -18.662], [-5.359, 6.383, -18.689], [-6.167, 3.729, -18.685], [-0.791, 5.222, -18.655], [-9.17, 10.243, -18.65], [-3.48, 4.476, -18.659], [-8.092, 5.629, -18.645], [-2.763, 1.426, -16.578], [-2.988, 8.699, -16.611], [-3.836, 6.039, -16.561], [-5.715, 7.976, -16.574], [-0.011, 2.191, -16.594], [0.793, 4.895, -16.583], [-7.612, 9.902, -16.572], [-9.234, 4.527, -16.554], [-10.348, 9.097, -16.532], [-6.517, 5.293, -16.548], [3.466, 5.667, -16.502], [-11.128, 6.402, -16.514], [-1.101, 6.81, -16.512], [-8.428, 7.252, -16.526], [-1.941, 4.102, -16.512], [-4.617, 3.357, -16.526], [-1.292, 2.358, -14.417], [-11.471, 7.941, -14.422], [-1.52, 8.347, -14.422], [-7.361, 8.596, -14.373], [-7.802, 11.305, -14.35], [-4.426, 8.88, -14.335], [-8.213, 5.709, -14.294], [-0.751, 5.249, -14.273], [-4.891, 4.973, -14.272], [2.327, 4.58, -14.267], [-8.522, 12.0, -12.019], [-2.025, 1.394, -12.04], [-4.428, 6.281, -11.895], [-2.13, 7.72, -11.876], [-6.618, 7.834, -11.836], [0.003, 6.18, -11.817], [-10.912, 7.643, -11.819], [-8.69, 6.265, -11.676], [-2.146, 3.019, -9.881], [-4.3, 4.609, -9.81], [0.012, 4.565, -9.741], [-8.694, 10.736, -9.708], [-8.68, 4.58, -9.681], [-6.487, 3.124, -9.725], [2.182, 3.08, -9.711], [-6.537, 9.26, -9.629], [-2.179, 1.564, -7.63], [-2.153, 7.675, -7.596], [-4.304, 6.111, -7.607], [0.004, 6.132, -7.592], [4.314, 6.157, -7.575], [-10.846, 7.663, -7.573], [-8.674, 6.15, -7.56], [-6.48, 7.637, -7.564], [-8.672, 4.599, -5.42], [-4.336, 4.599, -5.42], [-8.672, 10.731, -5.42], [0.0, 4.599, -5.42], [-6.504, 9.198, -5.42], [-6.504, 3.066, -5.42], [-10.84, 9.198, -5.42], [-2.168, 3.066, -5.42], [-6.504, 7.665, -3.252], [-2.168, 7.665, -3.252], [-10.84, 7.665, -3.252], [-2.168, 1.533, -3.252], [-8.672, 6.132, -3.252], [-4.336, 6.132, -3.252], [0.0, 0.0, -3.252], [0.0, 6.132, -3.252], [-8.672, 4.599, -1.084], [-4.336, 4.599, -1.084], [-8.672, 10.731, -1.084], [0.0, 4.599, -1.084], [-6.504, 9.198, -1.084], [-6.504, 3.066, -1.084], [-10.84, 9.198, -1.084], [-2.168, 3.066, -1.084], [-6.504, 7.665, 1.084], [-2.168, 7.665, 1.084], [-10.84, 7.665, 1.084], [-2.168, 1.533, 1.084], [-8.672, 6.132, 1.084], [-4.336, 6.132, 1.084], [-13.008, 6.132, 1.084], [0.0, 6.132, 1.084], [-8.672, 4.599, 3.252], [-4.336, 4.599, 3.252], [-8.672, 10.731, 3.252], [0.0, 4.599, 3.252], [-6.504, 9.198, 3.252], [-6.504, 3.066, 3.252], [2.168, 3.066, 3.252], [-2.168, 3.066, 3.252], [-6.504, 7.665, 5.42], [-2.168, 7.665, 5.42], [-10.84, 7.665, 5.42], [-2.168, 1.533, 5.42], [-8.672, 6.132, 5.42], [-4.336, 6.132, 5.42], [-13.008, 6.132, 5.42], [0.0, 6.132, 5.42], [-8.64, 4.494, 7.482], [-6.44, 3.091, 7.548], [-2.172, 3.076, 7.58], [-6.51, 9.172, 7.572], [2.174, 3.098, 7.583], [-8.646, 10.723, 7.589], [-0.027, 4.592, 7.603], [-4.307, 4.649, 7.617], [-8.587, 5.975, 9.609], [-2.201, 1.417, 9.651], [-10.646, 7.588, 9.687], [0.08, 0.046, 9.716], [-2.039, 7.866, 9.793], [-6.509, 7.644, 9.772], [-4.128, 6.256, 9.761], [-0.044, 6.05, 9.812], [-3.129, 4.753, 12.042], [-8.958, 4.812, 12.042], [0.306, 2.76, 12.187], [-9.06, 11.179, 12.143], [-6.893, 8.782, 12.193], [-0.233, 5.634, 12.217], [-9.912, 7.958, 12.236], [-2.636, 1.768, 12.24], [-2.805, 8.718, 12.249], [-4.97, 6.876, 12.347], [-8.517, 9.138, 14.202], [-2.033, 6.007, 14.3], [-7.362, 4.498, 14.304], [-0.918, 1.406, 14.271], [-9.349, 6.373, 14.313], [0.667, 6.801, 14.343], [-6.611, 7.169, 14.348], [-4.724, 5.207, 14.363], [-5.778, 9.857, 14.378], [-11.214, 8.307, 14.418], [2.555, 4.872, 14.436], [-1.161, 8.681, 14.392], [-2.837, 3.328, 14.436], [-0.107, 4.157, 14.472], [-7.674, 11.784, 14.407], [-3.882, 7.933, 14.454], [-8.185, 7.534, 16.415], [-8.966, 4.842, 16.47], [-7.357, 10.185, 16.454], [-10.04, 9.438, 16.497], [3.76, 5.987, 16.474], [-3.582, 6.354, 16.496], [-6.293, 5.604, 16.52], [-5.487, 8.265, 16.535], [-1.702, 4.458, 16.528], [0.216, 2.518, 16.5], [-2.745, 9.051, 16.492], [-0.856, 7.105, 16.502], [-2.458, 1.755, 16.492], [-4.39, 3.686, 16.513], [-10.869, 6.745, 16.555], [1.037, 5.22, 16.572], [-9.315, 6.43, 18.756], [-5.795, 9.895, 18.75], [-6.628, 7.189, 18.748], [-11.23, 8.344, 18.767], [-7.706, 11.776, 18.753], [-8.502, 9.091, 18.778], [-0.933, 1.43, 18.786], [2.611, 4.885, 18.769], [-2.825, 3.352, 18.764], [0.696, 6.815, 18.793], [-0.115, 4.109, 18.777], [-4.721, 5.278, 18.777], [-1.206, 8.716, 18.78], [-2.011, 6.035, 18.79], [-7.432, 4.498, 18.772], [-3.903, 7.96, 18.756], [-8.178, 7.502, 21.01], [-8.991, 4.819, 20.976], [-5.46, 8.273, 20.95], [-10.064, 9.422, 20.971], [-10.884, 6.737, 20.954], [-7.363, 10.174, 20.981], [0.235, 2.527, 20.985], [3.766, 5.975, 20.994], [-1.67, 4.434, 20.991], [-2.482, 1.754, 20.988], [1.049, 5.203, 20.955], [-3.567, 6.353, 20.976], [-4.382, 3.666, 20.968], [-0.859, 7.115, 20.986], [-6.277, 5.59, 20.968], [-2.748, 9.041, 21.008], [-9.327, 6.415, 23.177], [-5.798, 9.866, 23.182], [-6.615, 7.189, 23.186], [-11.22, 8.342, 23.175], [-7.7, 11.779, 23.193], [-8.508, 9.108, 23.184], [-0.919, 1.444, 23.186], [2.587, 4.89, 23.186], [-2.827, 3.356, 23.199], [0.702, 6.801, 23.192], [-0.111, 4.133, 23.202], [-4.722, 5.265, 23.174], [-1.188, 8.722, 23.195], [-2.024, 6.041, 23.188], [-7.432, 4.517, 23.19], [-3.916, 7.95, 23.183]]}}, {"contact_face": "(0001)", "contact_strains_percent": [4.8, 2.7], "area_angstrom2": 106.4, "formula": "Ga55Re120Sb53", "electron_barrier_eV": 0.35, "hole_barrier_eV": 0.19, "interface_energy_J_per_m2": 1.38, "rough_electron_barriers_at_the_semiconductors_upper_and_lower_faces_from_the_field_in_its_middle_eV": [0.29, 0.4], "k_mesh": [4, 2, 1], "largest_force_eV_per_angstrom": 0.076, "relaxation_settled": true, "thickest_mixed_layer_angstrom": 0.0, "contact_atoms": 120, "contact_atoms_over_3.6_angstrom_from_the_semiconductors": 90, "structure_from_the_learned_potential": {"lattice_angstrom": [[-8.672, 0.0, 0.0], [-4.336, -12.264, 0.0], [-0.174, 1.445, 45.965]], "species": ["Re", "Re", "Re", "Re", "Re", "Re", "Re", "Re", "Re", "Re", "Re", "Re", "Re", "Re", "Re", "Re", "Re", "Re", "Re", "Re", "Re", "Re", "Re", "Re", "Re", "Re", "Re", "Re", "Re", "Re", "Ga", "Ga", "Ga", "Ga", "Ga", "Ga", "Sb", "Sb", "Sb", "Sb", "Ga", "Ga", "Ga", "Sb", "Sb", "Sb", "Sb", "Ga", "Sb", "Sb", "Ga", "Ga", "Sb", "Ga", "Ga", "Sb", "Ga", "Sb", "Ga", "Sb", "Sb", "Ga", "Sb", "Ga", "Sb", "Sb", "Sb", "Sb", "Ga", "Ga", "Ga", "Ga", "Sb", "Sb", "Sb", "Sb", "Ga", "Ga", "Ga", "Ga", "Sb", "Sb", "Sb", "Sb", "Ga", "Ga", "Ga", "Ga", "Sb", "Sb", "Sb", "Sb", "Ga", "Ga", "Ga", "Ga", "Sb", "Sb", "Sb", "Sb", "Ga", "Ga", "Ga", "Ga", "Sb", "Sb", "Sb", "Sb", "Ga", "Ga", "Ga", "Ga", "Sb", "Ga", "Ga", "Sb", "Ga", "Sb", "Ga", "Sb", "Ga", "Ga", "Sb", "Sb", "Sb", "Ga", "Sb", "Ga", "Sb", "Sb", "Sb", "Sb", "Sb", "Ga", "Ga", "Ga", "Ga", "Ga", "Re", "Re", "Re", "Re", "Re", "Re", "Re", "Re", "Re", "Re", "Re", "Re", "Re", "Re", "Re", "Re", "Re", "Re", "Re", "Re", "Re", "Re", "Re", "Re", "Re", "Re", "Re", "Re", "Re", "Re", "Re", "Re", "Re", "Re", "Re", "Re", "Re", "Re", "Re", "Re", "Re", "Re", "Re", "Re", "Re", "Re", "Re", "Re", "Re", "Re", "Re", "Re", "Re", "Re", "Re", "Re", "Re", "Re", "Re", "Re", "Re", "Re", "Re", "Re", "Re", "Re", "Re", "Re", "Re", "Re", "Re", "Re", "Re", "Re", "Re", "Re", "Re", "Re", "Re", "Re", "Re", "Re", "Re", "Re", "Re", "Re", "Re", "Re", "Re", "Re"], "cartesian_positions_angstrom": [[-8.351, -10.728, -18.643], [-6.874, -8.27, -18.631], [-9.798, -8.278, -18.619], [-2.564, -5.822, -18.6], [-8.321, -5.796, -18.601], [-5.431, -10.739, -18.588], [-2.556, -0.92, -18.571], [-5.457, -0.925, -18.57], [-11.253, -10.748, -18.576], [-9.786, -3.361, -18.574], [-3.997, -3.361, -18.562], [-6.901, -3.383, -18.555], [-5.451, -5.821, -18.556], [-3.988, -8.272, -18.552], [-8.352, -0.922, -18.532], [-8.322, -7.503, -16.575], [-6.958, -9.91, -16.551], [-4.002, -0.11, -16.539], [-3.958, -5.015, -16.526], [-11.172, -7.446, -16.521], [-9.738, -9.915, -16.538], [-5.436, -2.552, -16.51], [-5.447, -7.501, -16.505], [-9.779, -5.023, -16.495], [-6.898, -0.126, -16.469], [-1.143, -0.103, -16.456], [-8.355, -2.621, -16.466], [-2.574, -2.535, -16.46], [-4.003, -9.929, -16.458], [-6.901, -5.049, -16.372], [-5.262, -5.816, -14.446], [-10.953, -10.755, -14.453], [-5.719, -10.509, -14.434], [-8.626, -6.096, -14.43], [-2.503, -4.245, -14.441], [-6.72, -3.328, -14.332], [-8.376, -9.043, -14.286], [-8.445, -1.019, -14.265], [-4.103, -1.634, -14.257], [-3.83, -8.222, -14.214], [-4.53, -5.945, -12.008], [-8.721, -5.948, -11.996], [-4.19, -0.174, -11.94], [-6.331, -10.922, -11.89], [-10.728, -10.955, -11.845], [-2.275, -4.56, -11.821], [-6.644, -4.314, -11.804], [-8.55, -0.188, -11.678], [-4.363, -7.637, -9.915], [-8.64, -7.632, -9.922], [-10.821, -9.136, -9.866], [-6.49, -9.189, -9.844], [-4.31, -1.506, -9.663], [-2.223, -3.076, -9.641], [-6.468, -2.992, -9.569], [-8.692, -1.631, -9.545], [-4.327, -6.207, -7.636], [-10.847, -10.665, -7.639], [-8.656, -6.195, -7.644], [-6.512, -10.675, -7.618], [-2.166, -4.674, -7.56], [-8.676, -12.197, -7.543], [-6.48, -4.663, -7.551], [-4.346, -12.195, -7.53], [-8.672, -7.665, -5.42], [-4.336, -7.665, -5.42], [-4.336, -1.533, -5.42], [-8.672, -1.533, -5.42], [-6.504, -3.066, -5.42], [-2.168, -3.066, -5.42], [-6.504, -9.198, -5.42], [-10.84, -9.198, -5.42], [-6.504, -4.599, -3.252], [-2.168, -4.599, -3.252], [-6.504, -10.731, -3.252], [-10.84, -10.731, -3.252], [-4.336, 0.0, -3.252], [0.0, 0.0, -3.252], [-4.336, -6.132, -3.252], [-8.672, -6.132, -3.252], [-4.336, -1.533, -1.084], [-8.672, -1.533, -1.084], [-4.336, -7.665, -1.084], [-8.672, -7.665, -1.084], [-6.504, -9.198, -1.084], [-10.84, -9.198, -1.084], [-2.168, -3.066, -1.084], [-6.504, -3.066, -1.084], [-6.504, -10.731, 1.084], [-10.84, -10.731, 1.084], [-2.168, -4.599, 1.084], [-6.504, -4.599, 1.084], [-4.336, -6.132, 1.084], [-8.672, -6.132, 1.084], [0.0, 0.0, 1.084], [-4.336, 0.0, 1.084], [-4.336, -7.665, 3.252], [-8.672, -7.665, 3.252], [-8.672, -1.533, 3.252], [-4.336, -1.533, 3.252], [-2.168, -3.066, 3.252], [-6.504, -3.066, 3.252], [-10.84, -9.198, 3.252], [-6.504, -9.198, 3.252], [-2.168, -4.599, 5.42], [-6.504, -4.599, 5.42], [-10.84, -10.731, 5.42], [-6.504, -10.731, 5.42], [0.0, 0.0, 5.42], [-4.336, 0.0, 5.42], [-8.672, -6.132, 5.42], [-4.336, -6.132, 5.42], [-8.659, -7.75, 7.508], [-6.437, -9.15, 7.535], [-6.577, -3.018, 7.541], [-4.324, -1.637, 7.553], [-10.896, -9.14, 7.558], [-8.712, -1.499, 7.608], [-2.137, -3.135, 7.64], [-4.349, -7.56, 7.689], [-8.598, -12.2, 9.52], [-8.634, -6.247, 9.621], [-6.456, -10.684, 9.682], [-10.743, -10.703, 9.691], [-6.65, -4.515, 9.708], [-12.944, -12.188, 9.736], [-2.092, -4.728, 9.804], [-4.456, -6.094, 9.998], [-8.548, -7.396, 12.102], [-4.096, -8.534, 12.127], [-4.146, -3.434, 12.147], [-8.591, -1.112, 12.138], [-4.181, -0.351, 12.196], [-7.25, -3.626, 12.207], [-6.731, -10.084, 12.262], [-9.93, -3.918, 12.255], [-10.329, -10.186, 12.276], [-5.642, -6.166, 12.304], [-8.513, -9.245, 14.226], [-5.645, -4.372, 14.28], [-7.056, -11.744, 14.339], [-9.977, -11.751, 14.353], [-2.756, -4.383, 14.37], [-7.043, -1.906, 14.357], [-4.18, -11.706, 14.368], [-9.978, -6.812, 14.378], [-1.334, -1.916, 14.374], [-5.589, -9.281, 14.39], [-8.524, -4.405, 14.374], [-7.096, -6.84, 14.388], [-4.133, -6.824, 14.402], [-11.42, -9.273, 14.402], [-4.189, -1.898, 14.436], [-8.523, -1.12, 16.408], [-8.514, -10.914, 16.396], [-7.1, -8.488, 16.425], [-9.93, -8.476, 16.426], [-7.076, -3.565, 16.43], [-1.284, -3.569, 16.44], [-8.522, -6.026, 16.438], [-5.633, -6.012, 16.446], [-5.62, -10.934, 16.447], [-4.204, -3.585, 16.467], [-11.418, -10.938, 16.46], [-2.723, -1.104, 16.463], [-5.653, -1.111, 16.463], [-4.18, -8.473, 16.486], [-2.733, -6.018, 16.488], [-1.288, -1.926, 18.669], [-4.184, -1.924, 18.664], [-2.739, -4.369, 18.674], [-7.082, -1.929, 18.667], [-5.637, -4.378, 18.678], [-4.189, -6.823, 18.676], [-8.516, -4.379, 18.671], [-7.072, -6.841, 18.656], [-5.64, -9.284, 18.668], [-9.957, -6.841, 18.672], [-8.517, -9.295, 18.68], [-7.086, -11.727, 18.669], [-11.394, -9.282, 18.666], [-9.95, -11.729, 18.666], [-4.185, -11.743, 18.668], [-1.289, -3.567, 20.823], [-4.184, -3.568, 20.822], [-2.734, -6.022, 20.818], [-7.076, -3.566, 20.825], [-5.633, -6.024, 20.822], [-4.182, -8.48, 20.812], [-8.514, -6.022, 20.82], [-7.073, -8.474, 20.824], [-5.626, -10.932, 20.816], [-9.963, -8.477, 20.828], [-8.52, -10.932, 20.834], [-2.736, -1.117, 20.818], [-11.41, -10.932, 20.814], [-5.631, -1.116, 20.814], [-8.519, -1.117, 20.822], [-1.286, -1.917, 23.014], [-4.184, -1.918, 23.01], [-2.737, -4.371, 23.011], [-7.074, -1.917, 23.014], [-5.624, -4.374, 23.005], [-4.181, -6.832, 22.997], [-8.516, -4.371, 23.009], [-7.068, -6.825, 23.014], [-5.62, -9.288, 23.006], [-9.961, -6.825, 23.004], [-8.516, -9.283, 23.011], [-7.065, -11.734, 23.013], [-11.415, -9.291, 23.006], [-9.97, -11.738, 23.016], [-4.181, -11.738, 23.01], [-1.287, -3.562, 25.161], [-4.188, -3.562, 25.166], [-2.746, -6.017, 25.146], [-7.062, -3.562, 25.155], [-5.607, -6.009, 25.159], [-4.179, -8.468, 25.161], [-8.515, -6.013, 25.159], [-7.061, -8.478, 25.148], [-5.62, -10.929, 25.169], [-9.977, -8.478, 25.143], [-8.517, -10.942, 25.154], [-2.736, -1.117, 25.157], [-11.421, -10.931, 25.17], [-5.631, -1.122, 25.176], [-8.513, -1.112, 25.187]]}, "structure_relaxed_in_r2scan": {"lattice_angstrom": [[-8.672, 0.0, 0.0], [-4.336, -12.264, 0.0], [-0.154, 1.451, 46.017]], "species": ["Re", "Re", "Re", "Re", "Re", "Re", "Re", "Re", "Re", "Re", "Re", "Re", "Re", "Re", "Re", "Re", "Re", "Re", "Re", "Re", "Re", "Re", "Re", "Re", "Re", "Re", "Re", "Re", "Re", "Re", "Ga", "Ga", "Ga", "Ga", "Ga", "Ga", "Sb", "Sb", "Sb", "Sb", "Ga", "Ga", "Ga", "Sb", "Sb", "Sb", "Sb", "Ga", "Sb", "Sb", "Ga", "Ga", "Sb", "Ga", "Ga", "Sb", "Ga", "Sb", "Ga", "Sb", "Sb", "Ga", "Sb", "Ga", "Sb", "Sb", "Sb", "Sb", "Ga", "Ga", "Ga", "Ga", "Sb", "Sb", "Sb", "Sb", "Ga", "Ga", "Ga", "Ga", "Sb", "Sb", "Sb", "Sb", "Ga", "Ga", "Ga", "Ga", "Sb", "Sb", "Sb", "Sb", "Ga", "Ga", "Ga", "Ga", "Sb", "Sb", "Sb", "Sb", "Ga", "Ga", "Ga", "Ga", "Sb", "Sb", "Sb", "Sb", "Ga", "Ga", "Ga", "Ga", "Sb", "Ga", "Ga", "Sb", "Ga", "Sb", "Ga", "Sb", "Ga", "Ga", "Sb", "Sb", "Sb", "Ga", "Sb", "Ga", "Sb", "Sb", "Sb", "Sb", "Sb", "Ga", "Ga", "Ga", "Ga", "Ga", "Re", "Re", "Re", "Re", "Re", "Re", "Re", "Re", "Re", "Re", "Re", "Re", "Re", "Re", "Re", "Re", "Re", "Re", "Re", "Re", "Re", "Re", "Re", "Re", "Re", "Re", "Re", "Re", "Re", "Re", "Re", "Re", "Re", "Re", "Re", "Re", "Re", "Re", "Re", "Re", "Re", "Re", "Re", "Re", "Re", "Re", "Re", "Re", "Re", "Re", "Re", "Re", "Re", "Re", "Re", "Re", "Re", "Re", "Re", "Re", "Re", "Re", "Re", "Re", "Re", "Re", "Re", "Re", "Re", "Re", "Re", "Re", "Re", "Re", "Re", "Re", "Re", "Re", "Re", "Re", "Re", "Re", "Re", "Re", "Re", "Re", "Re", "Re", "Re", "Re"], "cartesian_positions_angstrom": [[-8.364, -10.69, -18.621], [-6.893, -8.242, -18.666], [-9.816, -8.262, -18.637], [-2.592, -5.801, -18.6], [-8.34, -5.775, -18.6], [-5.444, -10.726, -18.604], [-2.581, -0.892, -18.573], [-5.455, -0.908, -18.583], [-11.256, -10.746, -18.595], [-9.813, -3.344, -18.57], [-4.01, -3.343, -18.568], [-6.905, -3.36, -18.568], [-5.451, -5.801, -18.568], [-3.993, -8.257, -18.58], [-8.363, -0.913, -18.556], [-8.338, -7.51, -16.609], [-6.967, -9.895, -16.588], [-4.032, -0.101, -16.513], [-3.951, -5.003, -16.514], [-11.195, -7.399, -16.541], [-9.776, -9.899, -16.562], [-5.457, -2.537, -16.529], [-5.448, -7.494, -16.544], [-9.825, -5.019, -16.503], [-6.925, -0.104, -16.489], [-1.134, -0.079, -16.466], [-8.375, -2.568, -16.503], [-2.605, -2.504, -16.494], [-4.026, -9.938, -16.511], [-6.908, -5.038, -16.439], [-5.351, -5.851, -14.473], [-10.927, -10.769, -14.449], [-5.777, -10.57, -14.449], [-8.546, -6.116, -14.462], [-2.27, -4.041, -14.414], [-6.765, -3.387, -14.373], [-8.376, -9.058, -14.329], [-8.432, -1.0, -14.251], [-4.119, -1.696, -14.268], [-3.89, -8.223, -14.282], [-4.507, -5.878, -12.03], [-8.707, -5.987, -12.01], [-4.188, -0.2, -11.936], [-6.324, -10.958, -11.883], [-10.728, -10.961, -11.84], [-2.245, -4.534, -11.825], [-6.661, -4.279, -11.817], [-8.53, -0.206, -11.652], [-4.363, -7.626, -9.946], [-8.629, -7.634, -9.908], [-10.814, -9.134, -9.869], [-6.487, -9.206, -9.856], [-4.289, -1.522, -9.645], [-2.2, -3.093, -9.626], [-6.44, -3.018, -9.541], [-8.668, -1.656, -9.525], [-4.318, -6.223, -7.649], [-10.848, -10.657, -7.639], [-8.651, -6.198, -7.644], [-6.505, -10.671, -7.615], [-2.162, -4.685, -7.544], [-8.674, -12.187, -7.551], [-6.469, -4.683, -7.53], [-4.343, -12.195, -7.539], [-8.672, -7.665, -5.42], [-4.336, -7.665, -5.42], [-4.336, -1.533, -5.42], [-8.672, -1.533, -5.42], [-6.504, -3.066, -5.42], [-2.168, -3.066, -5.42], [-6.504, -9.198, -5.42], [-10.84, -9.198, -5.42], [-6.504, -4.599, -3.252], [-2.168, -4.599, -3.252], [-6.504, -10.731, -3.252], [-10.84, -10.731, -3.252], [-4.336, 0.0, -3.252], [0.0, 0.0, -3.252], [-4.336, -6.132, -3.252], [-8.672, -6.132, -3.252], [-4.336, -1.533, -1.084], [-8.672, -1.533, -1.084], [-4.336, -7.665, -1.084], [-8.672, -7.665, -1.084], [-6.504, -9.198, -1.084], [-10.84, -9.198, -1.084], [-2.168, -3.066, -1.084], [-6.504, -3.066, -1.084], [-6.504, -10.731, 1.084], [-10.84, -10.731, 1.084], [-2.168, -4.599, 1.084], [-6.504, -4.599, 1.084], [-4.336, -6.132, 1.084], [-8.672, -6.132, 1.084], [0.0, 0.0, 1.084], [-4.336, 0.0, 1.084], [-4.336, -7.665, 3.252], [-8.672, -7.665, 3.252], [-8.672, -1.533, 3.252], [-4.336, -1.533, 3.252], [-2.168, -3.066, 3.252], [-6.504, -3.066, 3.252], [-10.84, -9.198, 3.252], [-6.504, -9.198, 3.252], [-2.168, -4.599, 5.42], [-6.504, -4.599, 5.42], [-10.84, -10.731, 5.42], [-6.504, -10.731, 5.42], [0.0, 0.0, 5.42], [-4.336, 0.0, 5.42], [-8.672, -6.132, 5.42], [-4.336, -6.132, 5.42], [-8.645, -7.775, 7.474], [-6.421, -9.163, 7.535], [-6.548, -3.04, 7.551], [-4.3, -1.648, 7.547], [-10.889, -9.146, 7.555], [-8.69, -1.502, 7.622], [-2.112, -3.152, 7.644], [-4.34, -7.563, 7.668], [-8.591, -12.212, 9.51], [-8.617, -6.303, 9.597], [-6.467, -10.675, 9.69], [-10.722, -10.686, 9.698], [-6.658, -4.547, 9.73], [-12.935, -12.156, 9.752], [-2.055, -4.762, 9.792], [-4.412, -6.126, 9.978], [-8.525, -7.428, 12.11], [-4.131, -8.521, 12.105], [-4.143, -3.471, 12.187], [-8.64, -1.152, 12.126], [-4.2, -0.372, 12.187], [-7.246, -3.612, 12.222], [-6.772, -10.102, 12.271], [-9.939, -3.988, 12.271], [-10.286, -10.184, 12.283], [-5.644, -6.165, 12.369], [-8.536, -9.215, 14.269], [-5.674, -4.338, 14.331], [-7.088, -11.724, 14.342], [-9.982, -11.731, 14.352], [-2.754, -4.385, 14.388], [-7.085, -1.896, 14.365], [-4.189, -11.678, 14.323], [-9.976, -6.767, 14.352], [-1.314, -1.912, 14.395], [-5.61, -9.276, 14.394], [-8.528, -4.36, 14.402], [-7.109, -6.816, 14.404], [-4.121, -6.822, 14.406], [-11.421, -9.264, 14.391], [-4.202, -1.87, 14.435], [-8.545, -1.092, 16.4], [-8.53, -10.905, 16.388], [-7.111, -8.474, 16.437], [-9.962, -8.449, 16.411], [-7.093, -3.531, 16.454], [-1.301, -3.56, 16.456], [-8.543, -6.015, 16.442], [-5.646, -6.0, 16.447], [-5.648, -10.916, 16.432], [-4.217, -3.564, 16.448], [-11.433, -10.917, 16.437], [-2.748, -1.09, 16.464], [-5.664, -1.086, 16.458], [-4.194, -8.47, 16.461], [-2.762, -6.007, 16.509], [-1.282, -1.894, 18.699], [-4.184, -1.897, 18.706], [-2.735, -4.338, 18.706], [-7.083, -1.895, 18.702], [-5.631, -4.353, 18.707], [-4.192, -6.8, 18.699], [-8.514, -4.355, 18.711], [-7.07, -6.814, 18.693], [-5.633, -9.26, 18.701], [-9.96, -6.811, 18.706], [-8.524, -9.263, 18.707], [-7.083, -11.697, 18.701], [-11.403, -9.257, 18.699], [-9.957, -11.702, 18.699], [-4.182, -11.706, 18.703], [-1.292, -3.547, 20.818], [-4.189, -3.55, 20.824], [-2.734, -6.006, 20.803], [-7.077, -3.548, 20.813], [-5.635, -6.004, 20.816], [-4.184, -8.466, 20.81], [-8.516, -6.006, 20.814], [-7.083, -8.455, 20.813], [-5.633, -10.913, 20.81], [-9.968, -8.466, 20.822], [-8.523, -10.915, 20.82], [-2.738, -1.101, 20.802], [-11.413, -10.919, 20.809], [-5.631, -1.098, 20.813], [-8.519, -1.095, 20.818], [-1.298, -1.908, 23.057], [-4.187, -1.908, 23.057], [-2.741, -4.362, 23.052], [-7.08, -1.912, 23.061], [-5.626, -4.367, 23.048], [-4.186, -6.827, 23.039], [-8.519, -4.358, 23.047], [-7.072, -6.818, 23.058], [-5.626, -9.277, 23.048], [-9.967, -6.811, 23.048], [-8.52, -9.273, 23.055], [-7.071, -11.722, 23.062], [-11.41, -9.279, 23.052], [-9.968, -11.728, 23.066], [-4.181, -11.732, 23.061], [-1.283, -3.568, 25.158], [-4.186, -3.567, 25.163], [-2.746, -6.013, 25.155], [-7.069, -3.567, 25.167], [-5.608, -6.008, 25.167], [-4.192, -8.46, 25.169], [-8.525, -6.024, 25.157], [-7.068, -8.478, 25.156], [-5.63, -10.928, 25.169], [-9.978, -8.482, 25.149], [-8.518, -10.939, 25.166], [-2.735, -1.12, 25.168], [-11.421, -10.925, 25.173], [-5.638, -1.121, 25.178], [-8.519, -1.115, 25.188]]}}, {"contact_face": "(0001)", "contact_strains_percent": [4.8, 2.7], "area_angstrom2": 106.4, "formula": "Ga55Re120Sb53", "electron_barrier_eV": 0.2, "hole_barrier_eV": 0.34, "interface_energy_J_per_m2": 1.5, "k_mesh": [4, 2, 1], "largest_force_eV_per_angstrom": 0.194, "relaxation_settled": true, "thickest_mixed_layer_angstrom": 0.0, "contact_atoms": 120, "contact_atoms_over_3.6_angstrom_from_the_semiconductors": 90, "structure_from_the_learned_potential": {"lattice_angstrom": [[4.336, 6.132, 0.0], [-13.008, 6.132, 0.0], [-3.156, 1.804, 45.869]], "species": ["Re", "Re", "Re", "Re", "Re", "Re", "Re", "Re", "Re", "Re", "Re", "Re", "Re", "Re", "Re", "Re", "Re", "Re", "Re", "Re", "Re", "Re", "Re", "Re", "Re", "Re", "Re", "Re", "Re", "Re", "Ga", "Ga", "Ga", "Ga", "Ga", "Ga", "Sb", "Sb", "Sb", "Sb", "Ga", "Sb", "Ga", "Sb", "Ga", "Sb", "Sb", "Ga", "Ga", "Sb", "Sb", "Sb", "Ga", "Sb", "Ga", "Ga", "Sb", "Sb", "Sb", "Sb", "Ga", "Ga", "Ga", "Ga", "Sb", "Sb", "Sb", "Sb", "Ga", "Ga", "Ga", "Ga", "Sb", "Sb", "Sb", "Sb", "Ga", "Ga", "Ga", "Ga", "Sb", "Sb", "Sb", "Sb", "Ga", "Ga", "Ga", "Ga", "Sb", "Sb", "Sb", "Sb", "Ga", "Ga", "Ga", "Ga", "Sb", "Sb", "Sb", "Sb", "Ga", "Ga", "Ga", "Ga", "Ga", "Sb", "Ga", "Sb", "Ga", "Sb", "Ga", "Sb", "Ga", "Ga", "Sb", "Sb", "Ga", "Sb", "Sb", "Ga", "Ga", "Sb", "Sb", "Ga", "Ga", "Sb", "Sb", "Ga", "Sb", "Sb", "Sb", "Sb", "Ga", "Sb", "Ga", "Ga", "Ga", "Ga", "Re", "Re", "Re", "Re", "Re", "Re", "Re", "Re", "Re", "Re", "Re", "Re", "Re", "Re", "Re", "Re", "Re", "Re", "Re", "Re", "Re", "Re", "Re", "Re", "Re", "Re", "Re", "Re", "Re", "Re", "Re", "Re", "Re", "Re", "Re", "Re", "Re", "Re", "Re", "Re", "Re", "Re", "Re", "Re", "Re", "Re", "Re", "Re", "Re", "Re", "Re", "Re", "Re", "Re", "Re", "Re", "Re", "Re", "Re", "Re", "Re", "Re", "Re", "Re", "Re", "Re", "Re", "Re", "Re", "Re", "Re", "Re", "Re", "Re", "Re", "Re", "Re", "Re", "Re", "Re", "Re", "Re", "Re", "Re", "Re", "Re", "Re", "Re", "Re", "Re"], "cartesian_positions_angstrom": [[-4.071, 9.333, -16.399], [-6.662, 10.555, -16.377], [-8.971, 8.912, -16.369], [-3.78, 6.443, -16.388], [-3.482, 3.607, -16.368], [-6.08, 4.834, -16.374], [-1.15, 5.262, -16.323], [-11.29, 7.29, -16.318], [1.431, 4.04, -16.308], [-8.684, 6.052, -16.335], [-1.461, 8.112, -16.335], [-6.395, 7.703, -16.343], [-0.861, 2.374, -16.3], [1.137, 6.881, -16.296], [3.745, 5.671, -16.278], [-3.188, 7.968, -14.348], [-8.247, 10.35, -14.316], [-7.71, 4.613, -14.314], [-2.551, 2.295, -14.279], [-2.822, 5.104, -14.286], [-10.574, 8.799, -14.273], [-10.324, 5.895, -14.26], [-5.128, 3.531, -14.26], [-5.414, 6.343, -14.276], [-0.225, 3.924, -14.228], [-5.701, 9.234, -14.269], [-8.035, 7.582, -14.24], [2.105, 5.541, -14.177], [-0.526, 6.782, -14.178], [0.122, 1.034, -14.163], [-9.085, 11.637, -12.192], [-8.623, 5.756, -12.201], [-4.33, 5.201, -12.215], [1.414, 4.034, -12.168], [-0.914, 2.471, -12.154], [-1.401, 5.26, -12.134], [-1.856, 8.431, -12.118], [-6.358, 7.723, -12.054], [-11.029, 7.319, -11.963], [1.107, 7.069, -11.932], [-2.067, 2.866, -9.842], [-8.708, 10.621, -9.801], [-6.43, 9.185, -9.793], [-8.644, 4.658, -9.783], [2.071, 3.018, -9.78], [-4.185, 4.543, -9.677], [-0.126, 4.666, -9.667], [-6.442, 3.206, -9.596], [-8.691, 12.201, -7.621], [-6.498, 7.675, -7.613], [-10.888, 7.64, -7.599], [-2.14, 1.496, -7.588], [-8.679, 6.156, -7.588], [-2.171, 7.675, -7.571], [-4.322, 6.155, -7.57], [0.008, 6.187, -7.54], [-8.672, 4.599, -5.42], [-4.336, 4.599, -5.42], [-8.672, 10.731, -5.42], [0.0, 4.599, -5.42], [-6.504, 9.198, -5.42], [-6.504, 3.066, -5.42], [-10.84, 9.198, -5.42], [-2.168, 3.066, -5.42], [-6.504, 7.665, -3.252], [-2.168, 7.665, -3.252], [-10.84, 7.665, -3.252], [-2.168, 1.533, -3.252], [-8.672, 6.132, -3.252], [-4.336, 6.132, -3.252], [0.0, 0.0, -3.252], [0.0, 6.132, -3.252], [-8.672, 4.599, -1.084], [-4.336, 4.599, -1.084], [-8.672, 10.731, -1.084], [0.0, 4.599, -1.084], [-6.504, 9.198, -1.084], [-6.504, 3.066, -1.084], [-10.84, 9.198, -1.084], [-2.168, 3.066, -1.084], [-6.504, 7.665, 1.084], [-2.168, 7.665, 1.084], [-10.84, 7.665, 1.084], [-2.168, 1.533, 1.084], [-8.672, 6.132, 1.084], [-4.336, 6.132, 1.084], [-13.008, 6.132, 1.084], [0.0, 6.132, 1.084], [-8.672, 4.599, 3.252], [-4.336, 4.599, 3.252], [-8.672, 10.731, 3.252], [0.0, 4.599, 3.252], [-6.504, 9.198, 3.252], [-6.504, 3.066, 3.252], [2.168, 3.066, 3.252], [-2.168, 3.066, 3.252], [-6.504, 7.665, 5.42], [-2.168, 7.665, 5.42], [-10.84, 7.665, 5.42], [-2.168, 1.533, 5.42], [-8.672, 6.132, 5.42], [-4.336, 6.132, 5.42], [-13.008, 6.132, 5.42], [0.0, 6.132, 5.42], [2.14, 3.109, 7.538], [-8.65, 10.688, 7.554], [-2.229, 3.085, 7.556], [-8.624, 4.601, 7.577], [-6.442, 9.184, 7.596], [-0.051, 4.595, 7.605], [-2.144, 9.157, 7.644], [-4.362, 4.635, 7.653], [-0.055, 0.066, 9.603], [-8.617, 6.291, 9.606], [-10.855, 7.648, 9.643], [-2.259, 1.455, 9.653], [-0.076, 6.069, 9.822], [-6.413, 7.702, 9.813], [-2.176, 7.668, 9.911], [-4.287, 6.068, 9.927], [-6.495, 9.625, 11.637], [-8.56, 4.824, 11.744], [-8.816, 10.86, 11.778], [-10.745, 9.054, 11.833], [-2.125, 2.842, 11.847], [0.041, 4.356, 11.932], [-4.234, 4.444, 12.118], [-2.292, 9.138, 12.158], [-5.994, 6.762, 14.195], [-0.893, 7.439, 14.228], [-1.978, 1.515, 14.277], [-10.372, 7.971, 14.301], [-8.536, 5.534, 14.329], [-6.499, 9.731, 14.372], [-3.504, 8.665, 14.38], [-9.07, 11.145, 14.425], [-3.357, 5.494, 14.425], [-0.523, 4.387, 14.514], [-4.609, 9.924, 16.399], [-1.694, 5.816, 16.424], [-4.312, 7.024, 16.431], [-9.547, 9.485, 16.478], [3.188, 6.263, 16.508], [0.65, 7.466, 16.495], [-6.652, 5.353, 16.49], [-1.416, 2.957, 16.512], [-9.269, 6.682, 16.516], [-1.959, 8.673, 16.522], [-7.254, 11.179, 16.538], [1.154, 1.728, 16.553], [-6.947, 8.209, 16.532], [-4.061, 4.125, 16.58], [0.973, 4.609, 16.598], [-3.36, 5.702, 18.546], [-3.675, 8.558, 18.543], [-6.254, 9.774, 18.56], [-5.948, 6.891, 18.56], [-8.296, 5.274, 18.567], [-0.754, 4.496, 18.583], [-1.052, 7.318, 18.586], [-10.881, 6.521, 18.598], [-8.858, 11.007, 18.606], [1.853, 3.221, 18.601], [-8.575, 8.149, 18.596], [-3.059, 2.832, 18.606], [-0.491, 1.616, 18.626], [1.546, 6.117, 18.63], [-5.684, 4.068, 18.608], [-6.916, 8.274, 20.788], [-7.212, 11.13, 20.806], [-4.321, 7.053, 20.797], [-4.616, 9.908, 20.799], [-9.234, 6.636, 20.816], [-1.732, 5.832, 20.816], [-2.027, 8.681, 20.792], [-6.646, 5.422, 20.81], [0.873, 4.6, 20.816], [0.582, 7.468, 20.826], [-4.034, 4.204, 20.803], [-9.527, 9.502, 20.838], [3.192, 6.233, 20.833], [-1.436, 2.98, 20.826], [1.166, 1.735, 20.827], [-6.253, 9.776, 22.956], [-10.881, 6.508, 22.96], [-3.652, 8.553, 22.958], [-8.276, 5.278, 22.961], [-8.558, 8.143, 22.953], [-1.06, 7.333, 22.967], [-5.676, 4.054, 22.949], [-5.962, 6.917, 22.958], [1.542, 6.106, 22.969], [-3.081, 2.84, 22.97], [-3.367, 5.695, 22.965], [-8.853, 11.012, 22.969], [-0.481, 1.614, 22.969], [-0.766, 4.479, 22.974], [1.832, 3.249, 22.968], [-6.92, 8.27, 25.15], [-7.211, 11.13, 25.151], [-4.314, 7.05, 25.154], [-4.608, 9.904, 25.144], [-9.235, 6.636, 25.144], [-1.726, 5.833, 25.167], [-2.008, 8.689, 25.16], [-6.627, 5.406, 25.151], [0.872, 4.601, 25.17], [0.584, 7.466, 25.156], [-4.036, 4.193, 25.164], [-9.531, 9.497, 25.137], [3.184, 6.235, 25.16], [-1.44, 2.968, 25.161], [1.164, 1.732, 25.146], [-6.245, 9.773, 27.3], [-10.881, 6.514, 27.281], [-3.645, 8.555, 27.311], [-8.274, 5.278, 27.29], [-8.574, 8.148, 27.285], [-1.048, 7.336, 27.328], [-5.665, 4.042, 27.33], [-5.947, 6.91, 27.289], [1.534, 6.116, 27.31], [-3.079, 2.83, 27.32], [-3.363, 5.688, 27.326], [-8.867, 10.999, 27.28], [-0.477, 1.614, 27.303], [-0.777, 4.471, 27.321], [1.835, 3.232, 27.291]]}, "structure_relaxed_in_r2scan": {"lattice_angstrom": [[4.336, 6.132, 0.0], [-13.008, 6.132, 0.0], [-3.066, 1.755, 45.887]], "species": ["Re", "Re", "Re", "Re", "Re", "Re", "Re", "Re", "Re", "Re", "Re", "Re", "Re", "Re", "Re", "Re", "Re", "Re", "Re", "Re", "Re", "Re", "Re", "Re", "Re", "Re", "Re", "Re", "Re", "Re", "Ga", "Ga", "Ga", "Ga", "Ga", "Ga", "Sb", "Sb", "Sb", "Sb", "Ga", "Sb", "Ga", "Sb", "Ga", "Sb", "Sb", "Ga", "Ga", "Sb", "Sb", "Sb", "Ga", "Sb", "Ga", "Ga", "Sb", "Sb", "Sb", "Sb", "Ga", "Ga", "Ga", "Ga", "Sb", "Sb", "Sb", "Sb", "Ga", "Ga", "Ga", "Ga", "Sb", "Sb", "Sb", "Sb", "Ga", "Ga", "Ga", "Ga", "Sb", "Sb", "Sb", "Sb", "Ga", "Ga", "Ga", "Ga", "Sb", "Sb", "Sb", "Sb", "Ga", "Ga", "Ga", "Ga", "Sb", "Sb", "Sb", "Sb", "Ga", "Ga", "Ga", "Ga", "Ga", "Sb", "Ga", "Sb", "Ga", "Sb", "Ga", "Sb", "Ga", "Ga", "Sb", "Sb", "Ga", "Sb", "Sb", "Ga", "Ga", "Sb", "Sb", "Ga", "Ga", "Sb", "Sb", "Ga", "Sb", "Sb", "Sb", "Sb", "Ga", "Sb", "Ga", "Ga", "Ga", "Ga", "Re", "Re", "Re", "Re", "Re", "Re", "Re", "Re", "Re", "Re", "Re", "Re", "Re", "Re", "Re", "Re", "Re", "Re", "Re", "Re", "Re", "Re", "Re", "Re", "Re", "Re", "Re", "Re", "Re", "Re", "Re", "Re", "Re", "Re", "Re", "Re", "Re", "Re", "Re", "Re", "Re", "Re", "Re", "Re", "Re", "Re", "Re", "Re", "Re", "Re", "Re", "Re", "Re", "Re", "Re", "Re", "Re", "Re", "Re", "Re", "Re", "Re", "Re", "Re", "Re", "Re", "Re", "Re", "Re", "Re", "Re", "Re", "Re", "Re", "Re", "Re", "Re", "Re", "Re", "Re", "Re", "Re", "Re", "Re", "Re", "Re", "Re", "Re", "Re", "Re"], "cartesian_positions_angstrom": [[-4.138, 9.344, -16.367], [-6.734, 10.565, -16.341], [-9.025, 8.913, -16.345], [-3.861, 6.444, -16.397], [-3.557, 3.59, -16.385], [-6.143, 4.834, -16.341], [-1.226, 5.237, -16.358], [-11.349, 7.3, -16.302], [1.389, 4.027, -16.315], [-8.759, 6.05, -16.301], [-1.539, 8.103, -16.333], [-6.45, 7.717, -16.308], [-0.925, 2.353, -16.338], [1.07, 6.868, -16.319], [3.685, 5.667, -16.278], [-3.265, 7.973, -14.353], [-8.303, 10.363, -14.27], [-7.776, 4.59, -14.271], [-2.621, 2.272, -14.314], [-2.917, 5.096, -14.336], [-10.627, 8.804, -14.251], [-10.407, 5.907, -14.237], [-5.194, 3.525, -14.239], [-5.475, 6.345, -14.27], [-0.331, 3.9, -14.274], [-5.76, 9.291, -14.24], [-8.113, 7.592, -14.252], [2.037, 5.562, -14.204], [-0.606, 6.772, -14.233], [0.064, 1.058, -14.185], [-9.276, 11.787, -12.178], [-8.642, 5.924, -12.187], [-4.413, 5.121, -12.216], [1.263, 4.068, -12.259], [-1.086, 2.512, -12.161], [-1.526, 5.307, -12.184], [-2.0, 8.437, -12.108], [-6.406, 7.706, -12.062], [-11.106, 7.373, -11.905], [0.935, 7.176, -11.964], [-1.939, 2.899, -9.814], [-8.697, 10.622, -9.854], [-6.408, 9.209, -9.826], [-8.593, 4.655, -9.823], [2.08, 3.0, -9.712], [-4.162, 4.495, -9.672], [-0.068, 4.798, -9.741], [-6.404, 3.155, -9.551], [-8.662, 12.171, -7.634], [-6.469, 7.69, -7.623], [-10.856, 7.606, -7.554], [-2.07, 1.528, -7.57], [-8.636, 6.141, -7.607], [-2.154, 7.627, -7.532], [-4.318, 6.122, -7.587], [0.09, 6.213, -7.512], [-8.672, 4.599, -5.42], [-4.336, 4.599, -5.42], [-8.672, 10.731, -5.42], [0.0, 4.599, -5.42], [-6.504, 9.198, -5.42], [-6.504, 3.066, -5.42], [-10.84, 9.198, -5.42], [-2.168, 3.066, -5.42], [-6.504, 7.665, -3.252], [-2.168, 7.665, -3.252], [-10.84, 7.665, -3.252], [-2.168, 1.533, -3.252], [-8.672, 6.132, -3.252], [-4.336, 6.132, -3.252], [0.0, 0.0, -3.252], [0.0, 6.132, -3.252], [-8.672, 4.599, -1.084], [-4.336, 4.599, -1.084], [-8.672, 10.731, -1.084], [0.0, 4.599, -1.084], [-6.504, 9.198, -1.084], [-6.504, 3.066, -1.084], [-10.84, 9.198, -1.084], [-2.168, 3.066, -1.084], [-6.504, 7.665, 1.084], [-2.168, 7.665, 1.084], [-10.84, 7.665, 1.084], [-2.168, 1.533, 1.084], [-8.672, 6.132, 1.084], [-4.336, 6.132, 1.084], [-13.008, 6.132, 1.084], [0.0, 6.132, 1.084], [-8.672, 4.599, 3.252], [-4.336, 4.599, 3.252], [-8.672, 10.731, 3.252], [0.0, 4.599, 3.252], [-6.504, 9.198, 3.252], [-6.504, 3.066, 3.252], [2.168, 3.066, 3.252], [-2.168, 3.066, 3.252], [-6.504, 7.665, 5.42], [-2.168, 7.665, 5.42], [-10.84, 7.665, 5.42], [-2.168, 1.533, 5.42], [-8.672, 6.132, 5.42], [-4.336, 6.132, 5.42], [-13.008, 6.132, 5.42], [0.0, 6.132, 5.42], [2.112, 3.133, 7.529], [-8.658, 10.689, 7.546], [-2.245, 3.088, 7.558], [-8.61, 4.616, 7.572], [-6.434, 9.209, 7.583], [-0.074, 4.617, 7.617], [-2.153, 9.139, 7.648], [-4.378, 4.634, 7.65], [-0.066, 0.051, 9.604], [-8.611, 6.361, 9.546], [-10.881, 7.656, 9.595], [-2.272, 1.445, 9.635], [-0.088, 6.055, 9.873], [-6.394, 7.741, 9.784], [-2.201, 7.665, 9.903], [-4.312, 6.042, 9.942], [-6.489, 9.65, 11.631], [-8.633, 4.967, 11.718], [-8.828, 10.847, 11.777], [-10.739, 9.03, 11.806], [-2.187, 2.823, 11.842], [0.02, 4.308, 11.966], [-4.322, 4.417, 12.151], [-2.478, 9.196, 12.09], [-5.972, 6.733, 14.162], [-0.837, 7.479, 14.239], [-1.951, 1.517, 14.293], [-10.306, 8.015, 14.29], [-8.482, 5.479, 14.365], [-6.477, 9.686, 14.326], [-3.415, 8.706, 14.368], [-8.969, 11.159, 14.436], [-3.303, 5.58, 14.421], [-0.634, 4.34, 14.523], [-4.615, 9.894, 16.406], [-1.661, 5.819, 16.431], [-4.321, 7.017, 16.428], [-9.541, 9.476, 16.474], [3.204, 6.268, 16.514], [0.679, 7.449, 16.518], [-6.639, 5.354, 16.474], [-1.418, 2.954, 16.531], [-9.276, 6.682, 16.498], [-1.953, 8.682, 16.516], [-7.239, 11.135, 16.53], [1.173, 1.747, 16.515], [-6.916, 8.215, 16.539], [-4.082, 4.116, 16.556], [1.02, 4.577, 16.572], [-3.362, 5.702, 18.531], [-3.664, 8.561, 18.555], [-6.253, 9.754, 18.554], [-5.937, 6.89, 18.552], [-8.294, 5.274, 18.536], [-0.756, 4.495, 18.573], [-1.04, 7.326, 18.575], [-10.892, 6.529, 18.585], [-8.846, 10.997, 18.576], [1.853, 3.201, 18.585], [-8.581, 8.143, 18.602], [-3.063, 2.832, 18.604], [-0.492, 1.609, 18.608], [1.546, 6.115, 18.623], [-5.678, 4.071, 18.594], [-6.884, 8.237, 20.81], [-7.175, 11.098, 20.822], [-4.283, 7.008, 20.815], [-4.574, 9.868, 20.821], [-9.19, 6.59, 20.826], [-1.697, 5.778, 20.828], [-1.977, 8.645, 20.816], [-6.621, 5.395, 20.824], [0.911, 4.56, 20.833], [0.609, 7.428, 20.841], [-4.009, 4.156, 20.821], [-9.487, 9.484, 20.85], [3.233, 6.199, 20.857], [-1.392, 2.935, 20.839], [1.206, 1.693, 20.846], [-6.253, 9.767, 22.938], [-10.878, 6.504, 22.945], [-3.656, 8.551, 22.941], [-8.273, 5.273, 22.95], [-8.558, 8.134, 22.93], [-1.057, 7.325, 22.951], [-5.674, 4.044, 22.927], [-5.959, 6.902, 22.939], [1.555, 6.099, 22.956], [-3.066, 2.829, 22.944], [-3.362, 5.682, 22.96], [-8.846, 11.002, 22.96], [-0.478, 1.612, 22.956], [-0.755, 4.475, 22.96], [1.85, 3.238, 22.949], [-6.919, 8.244, 25.174], [-7.196, 11.105, 25.188], [-4.306, 7.007, 25.173], [-4.6, 9.86, 25.171], [-9.216, 6.597, 25.176], [-1.7, 5.786, 25.19], [-1.992, 8.644, 25.178], [-6.617, 5.37, 25.181], [0.903, 4.558, 25.202], [0.604, 7.428, 25.177], [-4.022, 4.152, 25.19], [-9.518, 9.471, 25.173], [3.204, 6.202, 25.193], [-1.42, 2.936, 25.19], [1.18, 1.695, 25.175], [-6.272, 9.761, 27.293], [-10.903, 6.505, 27.285], [-3.662, 8.562, 27.296], [-8.305, 5.279, 27.274], [-8.595, 8.146, 27.285], [-1.058, 7.323, 27.316], [-5.682, 4.044, 27.309], [-5.962, 6.903, 27.279], [1.517, 6.099, 27.306], [-3.074, 2.808, 27.307], [-3.38, 5.68, 27.304], [-8.888, 10.986, 27.284], [-0.486, 1.596, 27.304], [-0.787, 4.461, 27.316], [1.819, 3.214, 27.308]]}}], "notes_on_the_results": {"notes": ["the calculated gap is 0.2 to 0.4 eV narrower than the measured one"]}, "run_times": ["structure search with the learned potential PET-MAD, 5 runs (99 to 228 atoms): 536 to 1,514 s each on 16 vCPUs (AMD EPYC).", "r²SCAN relaxation in our DFT code, 3 runs (220 to 228 atoms): 530 to 787 s each on 60 vCPUs (Intel Xeon).", "r²SCAN single point in our DFT code (220 atoms): 1,551 s on 60 vCPUs (Intel Xeon).", "r²SCAN single point in our DFT code, 2 runs (228 atoms): 319 to 578 s each on 60 vCPUs (Intel Xeon)."]}